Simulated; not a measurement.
{"formula": "Mo", "space_group": "Im-3m", "property": "relaxed structure and ground state", "method": {"name": "revPBE", "program": "dft", "in_general": "The crystal is relaxed with density functional theory in a plane-wave PAW code, using revPBE, a GGA functional, with spin. DFT starts from a learned potential's guess (PET-MAD or PET-OMat) where that lies near the starting structure, and from the starting structure too where the guess goes far. A few collinear magnetic orders are tried wherever a moment survives, and the relaxation keeps the starting symmetry unless such an order lowers it. All this is at 0 K, for perfectly ordered crystals, without zero-point energy, spin–orbit coupling, a Hubbard U or long-range dispersion forces."}, "structure": {"cell": {"a": 3.171}, "sites": [["Mo", "2a", 0, 0, 0]], "relaxed_in": "revPBE", "starting_structure": "a measured one from the Crystallography Open Database", "before_relaxation": {"space_group": "Im-3m", "cell": {"a": 3.146}, "sites": [["Mo", "2a", 0, 0, 0]]}}, "values": {"volume_Å3_per_atom": 15.94, "density_g_per_cm3": 9.99, "formation_energy_eV_per_atom": 0.0, "band_gap_eV": 0.0, "magnetic_order": "none"}, "measured": ["Measured at an unlisted temperature: a = 3.146 Å (Bernuy-Lopez et al., Chemistry of Materials, 2007; COD 4001313). The relaxed volume is 2.4% larger."], "notes_on_the_results": {"notes": ["Relaxed Mo: space group Im-3m, 1 atom in the primitive cell, 15.94 Å³ per atom, 9.99 g/cm³", "Neighbours: Mo has 14 Mo (8 at 2.75 and 6 at 3.17 Å).", "Formation energy: 0.000 eV per atom, from bcc Mo (space group Im-3m).", "Magnetism: no moments. No lower state came from starting with parallel spins.", "Band gap (revPBE): none, so it is a metal. The density of states at the Fermi level, averaged over about 0.1 eV, is 0.61 per eV per atom."]}, "run_times": {"this_calculation": ["revPBE single point, 3 runs (1 atom): from 1 s (9×9×9 k-mesh, spin-polarised) to 1 s (15×15×15 k-mesh, light settings) on 4 vCPUs (AMD EPYC), summing to 3 s.", "revPBE relaxation, 2 runs (1 atom): 3 s (18×18×18 k-mesh, 5 steps) and 3 s (24×24×24 k-mesh, 4 steps) on 4 vCPUs (AMD EPYC).", "revPBE single point with band energies (1 atom, 14×14×14 k-mesh, bands at 413 k-points): 1 s on 4 vCPUs (AMD EPYC).", "Together these used 40 vCPU-seconds."]}}